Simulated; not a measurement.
{"formula": "NaSbS2", "space_group": "C2/c", "property": "point defect", "of": {"defect": "Te on Sb's site"}, "method": {"name": "DD-RSH-CAM supercell at one k-point, with the atoms held where r²SCAN left them after a search in PBEsol, and corrected for its size", "program": "VASP 6.6.1, with our DFT code for the band gap and the permittivities, our DFT code for the step to the valence-band top, and pydefect 0.10.1 for the correction", "known_error": "Seventeen donors' levels were 0.19 eV from measured ones on average, but the six deeper than 0.1 eV were 0.4 off and the worst 1.7. Any check of this hybrid's levels against measurement, here or in the notes, used r²SCAN's step from the supercell's highest filled level to the valence-band top. None was repeated with the hybrid's own step, which is used here. That step is calculated in our DFT code, and is taken to be the same in VASP."}, "notes": ["Charges from +1 to −1 were calculated, in a supercell of 48 atoms whose images lie 10.8 Å apart. There, at one mean-value k-point, away from Γ, VASP relaxed eleven defect structures with PBEsol, and then, with r²SCAN, the best at each charge that the defect held. A relaxation stops, often at its first step in the second functional, once it is predicted to gain under 4 meV more in the first or 8 meV in the second, and that gain is counted. One that runs out of steps may have up to 50 meV left. The size correction (after Kumagai and Oba) uses a static permittivity of 9 to 54 by axis.", "Only the nearest neighbours are listed, so longer bonds may be left out.", "The remaining notes are on the crystal's structure and ground state.", "The gap in r²SCAN is typically 20 to 30% too narrow, by our tests."], "caution": "Some of these results are doubtful; see the notes after them.", "structure": {"cell": {"a": 8.285, "b": 8.328, "c": 6.863, "beta": 124.58}, "sites": [["Na", "4e", 0, 0.1343, 0.25], ["Sb", "4e", 0, 0.6015, 0.25], ["S", "8f", 0.2213, 0.4114, 0.2407]], "relaxed_in": "r²SCAN", "starting_structure": "a measured one from the Crystallography Open Database"}, "values": {"host_band_gap_eV": 1.82, "stable_charges": [1, -1], "transition_levels": [{"charges": "+1/-1", "above_valence_band_eV": 0.76, "below_conduction_band_eV": 1.06}]}, "ground_state": {"method": "r²SCAN", "program": "our DFT code", "energy_above_hull_meV_per_atom": 0, "magnetic_order": "none"}, "notes_on_the_results": {"notes": ["VASP then ran DD-RSH-CAM on three of the defect's structures and on the perfect cell, with the atoms held. Those are the states that were stable in r²SCAN or might become so, and the hybrid hasn't tested any other charge. The valence-band top is the perfect cell's highest level, moved by DD-RSH-CAM's own step from its k-point to the true top, and the gap of 1.8 eV is DD-RSH-CAM's by our DFT code. These values leave out spin–orbit coupling, which narrows the ground state's gap by 0.05 eV. The step from the perfect cell's highest filled level to the valence-band top is 0.33 eV, by two DD-RSH-CAM runs in our DFT code on r²SCAN's structures: the perfect supercell at its one k-point, and the crystal's own cell on a k-mesh. Having only one k-point shifts that level, usually downwards through the exact exchange, and counting the step from it cancels that error. DD-RSH-CAM's share of exact exchange falls from 100% at short range to 15% at long range, which is the inverse of the crystal's electronic permittivity, and is half way between at 0.4 Å.", "As the Fermi level rises through the gap, the defect's charge goes from +1 to −1. (+1/−1) lies 0.76 eV above the valence-band top and 1.06 eV below the conduction-band bottom. It takes more than one electron at once (negative U), and there the charge 0 lies 0.33 eV higher.", "Counting from the valence-band top, the study from r²SCAN's energies, in HSE06's gap of 1.6 eV, has (+1/−1) at 0.56 eV. That puts (+1/−1) 1.01 eV below HSE06's conduction-band bottom.", "At a charge of +1, it has 4 S at 2.37 to 2.72 Å, where Sb had 4 S at 2.45 to 2.78 Å. At a charge of −1, it has 2 S at 2.41 to 2.48 Å, where Sb had 4 S at 2.45 to 2.78 Å (of which 2 S are now 3.01 to 3.20 Å away), and lies 0.3 Å off the site.", "At a charge of −1, DD-RSH-CAM leaves a force of 0.8 eV/Å, net of any in the perfect cell, on an atom, so that state might gain up to some tenths of an eV by relaxing.", "The remaining notes are on the crystal's structure and ground state.", "The crystal's relaxation began in space group P-1 with 8 atoms in the primitive cell, and ended within 0.03 Å of the higher symmetry of space group C2/c."]}, "run_times": {"this_property": ["Our DFT code, r²SCAN DFPT permittivity and Born charges with their ground state (8 atoms, 150 k-points, 448-point k-mesh for the density and further k-points of its own for the field's response): 2.5 min on 16 vCPUs (AMD EPYC).", "Our DFT code, RPA@r²SCAN dielectric matrix at one q-point with its ground state (8 atoms, 4 k-points, 813 empty bands, 150 eV screening cutoff): 19 s on 16 vCPUs (AMD EPYC).", "Our DFT code, DD-RSH-CAM single point (8 atoms, 100 k-points): 2.0 min on 16 vCPUs (AMD EPYC).", "Our DFT code, DD-RSH-CAM's screened stand-in single point with band energies (8 atoms, 100 k-points, bands at 2 k-points): 2.7 min on 16 vCPUs (Intel Xeon).", "Our DFT code, r²SCAN single point, 2 runs (8 atoms): 5 s (4×4×4 k-mesh) and 21 s (240 k-points) on 4 vCPUs (Intel Xeon 6975P-C).", "Our DFT code, r²SCAN single point with band energies, 2 runs (8 atoms): 7 s (100 k-points, bands at 4 k-points) and 15 s (4×4×4 k-mesh, bands at 198 k-points) on 4 vCPUs (Intel Xeon 6975P-C).", "Our DFT code, HSE06 single point with band energies (8 atoms, 100 k-points, bands at 2 k-points): 1.7 min on 16 vCPUs (AMD EPYC).", "Our DFT code, r²SCAN DFPT Γ-point phonons, permittivity and Born charges with their ground state (8 atoms, 150 k-points, 448-point k-mesh for the density and further k-points of its own for the field's response): 2.0 min on 16 vCPUs (AMD EPYC).", "pydefect, finite-size charge corrections, 13 runs: 2 to 3 s each on 4 vCPUs (AMD EPYC), summing to 36 s.", "Our DFT code, DD-RSH-CAM single point of the perfect supercell for the step to the valence-band top (48 atoms, 1 k-point): 12 s on 16 vCPUs (Intel Xeon).", "Our DFT code, DD-RSH-CAM single point with band edges for the step to the valence-band top (8 atoms, 125 k-points): 26 s on 16 vCPUs (Intel Xeon).", "Its runs, timed or not, include those on the perfect crystal, and the semilocal search for the defect's structures."]}}